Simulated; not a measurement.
{"formula": "YZr9O20", "space_group": "P1", "property": "effective masses", "method": {"name": "r²SCAN without spin–orbit coupling or phonons, as the bare bands' conductivity masses, averaged over each edge's carriers at 300 K", "program": "The DFT code and BoltzTraP2 26.3.1", "known_error": "We have no test on magnets or on bands as narrow as its electrons' and holes', whose masses depend strongly on the functional, and whose real carriers often hop as small polarons."}, "notes": ["A carrier's mass is the harmonic mean over directions.", "The distance to the next band is the least at one k-point, among the states within 0.1 eV of the edge.", "A density-of-states mass is that of one band with both spins which would hold as many carriers.", "The moments are held in their order, which a real crystal may have lost at 300 K. Another order, even of nearly the same energy, can halve or double a heavy mass.", "Values are capped at 50 mₑ. A heavier mass is only rough, and the interpolation's noise can make it far too light.", "The calculated cell is nearly 5 copies of a smaller one. That folds the bands, so the next band can be the same one, brought from another wavevector.", "The remaining notes are on the crystal's structure and ground state.", "Where the moments lie on non-metals, the gap in r²SCAN can be far narrower than a hybrid functional's.", "r²SCAN can choose the wrong magnetic order, or give one to a crystal that really has none."], "caution": "Some of these results are doubtful; see the notes after them.", "values": {"electron_mass_mₑ": 22, "electron_masses_by_direction_mₑ": {"at 5° from b": 8.5, "at 15° from the normal to the bc plane": "over 50", "at 20° from c": "over 50"}, "electron_density_of_states_mass_mₑ": 8.9, "effective_density_of_conduction_states_at_300_K_per_cm3": 6.6e+20, "distance_to_the_next_conduction_band_of_its_spin_eV": 3.57, "distance_to_the_conduction_bottom_of_the_other_spin_eV": 3.6, "hole_mass_mₑ": 4.2, "hole_masses_by_direction_mₑ": {"at 40° from a": 1.8, "at 8° from c": 10, "at 37° from the normal to the ac plane": 15}, "hole_density_of_states_mass_mₑ": 9.5, "effective_density_of_valence_states_at_300_K_per_cm3": 7.3e+20, "distance_to_the_next_valence_band_of_its_spin_eV": 0.01, "distance_to_the_valence_top_of_the_other_spin_eV": 0.01}, "structure": {"cell": {"a": 6.464, "b": 7.267, "c": 8.12, "alpha": 76.77, "beta": 74.65, "gamma": 72.62}, "sites": [["Y", "1a", -0.0026, 0.0008, -0.0001], ["Zr", "1a", 0.1858, 0.3116, 0.6185], ["Zr", "1a", 0.2112, 0.7898, 0.6089], ["Zr", "1a", 0.3905, 0.6051, 0.2002], ["Zr", "1a", 0.4045, 0.0936, 0.1816], ["Zr", "1a", 0.601, 0.3941, 0.7995], ["Zr", "1a", 0.6006, 0.9007, 0.7898], ["Zr", "1a", 0.7851, 0.7031, 0.4004], ["Zr", "1a", 0.8134, 0.1934, 0.3972], ["Zr", "1a", 0.9775, 0.5065, 1.0006], ["O", "1a", 0.0204, 0.6669, 0.1707], ["O", "1a", 0.0776, 0.2283, 0.1443], ["O", "1a", 0.1198, 0.0687, 0.4626], ["O", "1a", 0.2014, 0.6027, 0.4557], ["O", "1a", 0.2366, 0.4705, 0.7799], ["O", "1a", 0.284, 0.0172, 0.7378], ["O", "1a", 0.3276, 0.8816, 0.0677], ["O", "1a", 0.411, 0.4016, 0.0518], ["O", "1a", 0.36, 0.2516, 0.3768], ["O", "1a", 0.4822, 0.8139, 0.3391], ["O", "1a", 0.5268, 0.679, 0.6587], ["O", "1a", 0.5765, 0.228, 0.6266], ["O", "1a", 0.623, 0.0831, 0.9413], ["O", "1a", 0.6684, 0.6289, 0.9438], ["O", "1a", 0.6975, 0.4669, 0.2626], ["O", "1a", 0.7512, 0.0328, 0.2465], ["O", "1a", 0.8262, 0.8791, 0.553], ["O", "1a", 0.8826, 0.4208, 0.5333], ["O", "1a", 0.9184, 0.3029, 0.8509], ["O", "1a", 0.9801, 0.8017, 0.8341]], "relaxed_in": "r²SCAN", "starting_structure": "a calculated one from the Materials Project"}, "ground_state": {"method": "r²SCAN", "program": "dft", "energy_above_hull_meV_per_atom": 70, "magnetic_order": "ferromagnetic", "kind_of_order_is_decided_in_this_method": false}, "notes_on_the_results": {"notes": ["Electrons: 8.47 mₑ at 5° from b, 100 at 15° from the normal to the bc plane and 130 at 20° from c, with a harmonic mean of 22.2. Their density-of-states mass, that of one band with both spins which would hold as many carriers as all their valleys do, is 8.88 mₑ. At the edge's own wavevector, the next band of its spin lies 3.84 eV higher. Among the states within 0.1 eV of the edge, that vertical distance falls to about 3.57 eV. The other spin's edge lies about 3.60 eV higher.", "The gap of these bands, 1.01 eV, is well under HSE06's, 2.17, so their edges may be other states than the real ones, or have other shapes.", "The interpolation failed our checks on a uniform k-mesh of 168 points, so these masses are from one of 420, with any finer points near the band edges.", "The remaining notes are on the crystal's structure and ground state.", "The crystal's relaxation moved far from the starting structure.", "The magnetic order is undecided, since the lowest states are too close to rank with confidence."]}, "run_times": {"this_property": ["r²SCAN single point with band energies, 16 runs (30 atoms, 120 k-points, spin-polarised): from 45 s (bands at 1 k-point) to 3.4 min (bands at 320 k-points) on 16 vCPUs (AMD EPYC), summing to 39 min.", "BoltzTraP2, band interpolation and Boltzmann transport (30 atoms, 16 bands, 622 irreducible k-points): 10 s on 4 vCPUs (Intel Xeon).", "BoltzTraP2, band interpolation and Boltzmann transport (30 atoms, 16 bands, 1,753 irreducible k-points): 27 s on 32 vCPUs (AMD EPYC).", "Together these used 11 vCPU-hours."]}}